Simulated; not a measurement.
{"formula": "Nb2IrSe6", "space_group": "C2/m", "property": "plasma frequency and Fermi velocity", "method": {"name": "r²SCAN+rVV10", "program": "The DFT code and BoltzTraP2 26.3.1", "known_error": "In our tests on 28 metals, its plasma frequencies missed the measured ones by 13% in the median and were mostly too high, most of all in the magnets Fe and FeSn, at 1.7 and 2.6 times the measured."}, "notes": ["BoltzTraP2 interpolated the bands from 765 irreducible k-points. The sums over the Fermi surface are at 300 K, without spin–orbit coupling. The plasma frequency is Drude's, unscreened. All electrons are taken to have one mean free path λ, which isn't calculated. Correlations that make electrons heavier are left out."], "caution": "Some of these results are doubtful; see the notes after them.", "structure": {"cell": {"a": 12.918, "b": 3.533, "c": 10.111, "beta": 119.98}, "sites": [["Ir", "2a", 0, 0, 0], ["Nb", "4i", 0.3499, 0, 0.7004], ["Se", "4i", 0.011, 0, 0.7532], ["Se", "4i", 0.3229, 0, 0.415], ["Se", "4i", 0.3421, 0, 0.9398]], "relaxed_in": "r²SCAN+rVV10", "starting_structure": "a calculated one from the Alexandria database"}, "values": {"plasma_frequency_eV": 1.97, "rms_fermi_velocity_1e5_m_per_s": 4.17, "resistivity_times_mean_free_path_1e-16_ohm_m2": 53.4, "lowest_plasma_frequency_eV": 0.41, "highest_plasma_frequency_eV": 3.33, "resistivity_times_mean_free_path_along_best_axis_1e-16_ohm_m2": 18.7, "resistivity_times_mean_free_path_along_worst_axis_1e-16_ohm_m2": null}, "ground_state": {"method": "r²SCAN+rVV10", "program": "dft", "energy_above_hull_meV_per_atom": 85, "magnetic_order": "none"}, "notes_on_the_results": {"notes": ["The plasma frequency is 3.33 eV along b, 0.62 at 20° from [101] and 0.41 at 4° from [10−1], with a root mean square of 1.97. On their own k-mesh, these sums have 0.19 states per eV and atom at the Fermi level.", "The resistivity times λ is 18.7 × 10⁻¹⁶ Ω m² along b, 525 at 19° from the normal to the ab plane and 1200 at 19° from a, with a harmonic mean of 53.4. A product of over 999 isn't given as a value, since it is only rough, and the k-mesh's noise can make it far too low.", "Its free electrons move almost only along one direction. Such a metal often opens a gap by a Peierls distortion, which needs a larger cell or less symmetry than the relaxation allows."]}, "run_times": {"this_property": ["r²SCAN+rVV10 single point with band energies, 5 runs (9 atoms, 240 k-points): from 10 s (bands at 125 k-points) to 26 s (bands at 320 k-points) on 16 vCPUs (AMD EPYC), summing to 99 s.", "BoltzTraP2, band interpolation and Boltzmann transport, 3 runs (9 atoms, 3 bands): from 3 s (125 irreducible k-points) to 5 s (765 irreducible k-points) on 4 vCPUs (Intel Xeon), summing to 11 s.", "Together these used 27 vCPU-minutes."]}}